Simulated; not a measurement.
{"property": "capture of carriers at a defect's level", "host": "β-Si₃N₄", "formula": "Si3N4", "space_group": "P6_3/m", "defect": "C on a site of N next to Si on a site of N", "symbol": "C_N–Si_N", "level": "(+1/0)", "lies_on": "site 1 of N's 2 kinds (3 Si at a mean 1.73 Å in the crystal) and site 1 of N's 2 kinds (3 Si at a mean 1.73 Å in the crystal)", "series": ["Capture at the levels of C_N–Si_N in β-Si₃N₄", "Capture at the (+1/0) level of C_N in β-Si₃N₄, alone and with a neighbouring defect", "Capture at the (+1/0) level of Si_N in β-Si₃N₄, alone and with a neighbouring defect"], "method": "Every value is calculated by DFT, and not measured, in our plane-wave PAW DFT code. Each is under its method's name: the screened hybrid HSE06; DD-r²SCAN, which is r²SCAN with a share of 1/ε∞ = 0.248 of unscreened exact exchange; the middle-range hybrid HISS; or plain r²SCAN, whose gap is too narrow. The cell has 168 sites, on r²SCAN's lattice, with one mean-value k-point and smooth cutoffs centred on 480 eV (HSE06 and HISS) and 510 eV (DD-r²SCAN and r²SCAN). Each charge's start came from a search of many sites, shapes and spins in r²SCAN and HSE06, on an earlier build. HSE06 relaxed those starts. To find two states that a downhill path joins, one charge's structure is then given the other charge and relaxed. Each method relaxed both states at those spins, and followed each along the line through the minima, with closed shells kept unpolarised. Lower electronic states were searched for at both minima's structures, and not at the other points. The points take a looser SCF tolerance than the default, which moved a test's energy by under 0.2 meV. Where the carrier leaves its orbital on the defect, the difference of the two curves is extended as a straight line. Levels have Kumagai and Oba's correction (Phys. Rev. B 89, 195205), and count from that method's own band edges. The ions beyond the cell are added, as a second vibration that a point charge displaces, to the relaxation energies, Huang–Rhys factors, light, barriers and cross-sections. Cross-sections follow Alkauskas, Yan and Van de Walle (Phys. Rev. B 90, 075202), on each method's anharmonic curves. All take HSE06's electron–phonon coupling with the bands within 26 meV of the edge, uncorrected for the cell's charge, and a point charge's Sommerfeld factor at HSE06's harmonic mean mass. That analysis is by our own code. There is no spin–orbit coupling, dispersion term, vibrational entropy or narrowing of the gap by vibrations.", "lab_check": {"result": "This kind missed most of the marks that were set before it was compared with measurements. Only its levels passed. The figures are HSE06's, mostly for Si, Ge and GaN, and no gate oxide or silicon nitride was checked.", "levels": "Passed in HSE06 and DD-r²SCAN, and missed in the other two. 55 of 57 were found, and missed by 0.13 eV on average (10% of the gap), and by up to 0.67. DD-r²SCAN's missed by 0.13, HISS's by 0.18 and r²SCAN's by 0.28. Differences within a host missed by 0.14 eV, which is 90% of their mean size, though those over 0.2 eV had the right sign in 93% of pairs. The only three in oxides (Ga₂O₃ and ZnO) were all about 0.4 eV too shallow (34 to 71% of their depth). HSE06's gaps of GaN and AlN are 8% too narrow, and the other hybrids' 5 to 16% too wide. Oxides' gaps may be further off.", "relaxation_energies": "Missed. 20 were too large by 0.17 eV on average (53% of the measured mean), as an offset and not a factor, and the other hybrids' were larger still. In GaN about 0.07 eV of that comes from how the measured ones are defined. Changes within a host were good to 28%, and those over 0.1 eV had the right sign in 96% of pairs. Ten phonon energies were 37% too low, largely as they leave out the ions beyond the cell.", "light": "Missed. All 16 energies were too low, by 0.45 eV on average (17%; DD-r²SCAN's missed by 12% and HISS's by 11%) and by up to 1.3 in ZnO, though changes over 0.2 eV within a host all had the right sign. Ten widths in GaN were within 11% on average, but their order was unreliable.", "cross_sections": "Missed badly. 30 of 44 got a value. The 16 that release under three times their relaxation energy were off by a median factor of 10, and by up to 10⁵. The other 14 were off by a median factor of about 6,000, and by up to 10¹⁰ or more, nearly all too low, as were all 7 at attractive centres.", "barriers": "Missed. The cross-sections' own had a value for only 11, which missed by 0.02 eV on average, or as much as their size. Of the 16 classical barriers on the curves, 8 were under 0.1 eV, and the rest were 0.12 to 2.3 eV. So a high barrier or a small cross-section here doesn't show that the real capture is slow."}, "known_error": "A random sample, of 69 levels of 25 defects, was repeated in HSE06 in a cell about twice as large, at one k-point. In gaps over 2 eV the levels moved by 0.3% of the gap on average, the relaxation energies by 1.5% of their mean and the barriers by 5% of theirs. In narrower gaps those were 1.3%, 7% and 27%, the last mostly in a few cases. Cross-sections typically moved under twofold, but at worst by over 10⁵ (in Ge). By the later, fuller set of those repeats, about one in nine distances between the minima, and one in seven Huang–Rhys factors, moved by 10% or more. Searching 26 crossings in all coordinates changed their barriers by about 20% of their mean, and lowered 5 by over 0.1 eV. In a small cell, VASP's HSE06 repeated 172 sums of the two relaxation energies to 0.3% of their mean in the wider gaps, and to 0.5% in the narrower. In one more it ended in another electronic state, and was 55% higher. A barrier that rests on an extended curve is rough. Searching 61 defects again, with three times the random moves, found a lower state at 7 of their 183 stable charges (4%).", "definitions": "Q is the mass-weighted distance along the straight line from the higher charge's minimum (x = 0) to the lower's (x = 1). A charge's relaxation energy is its energy at the other's structure above its own minimum. Its phonon energy is from the cell's curvature along Q about that minimum, and its Huang–Rhys factor counts the phonons in its relaxation. A barrier on the curves is the least classical energy at which the two states meet, with the carrier at its band's edge. Tunnelling or a crossing off the line can make a real activation energy far lower, and a repulsive centre's field adds to it. Marcus's is (released − λ)²/4λ, for the mean relaxation energy λ, where the two are within twofold. A capture is inverted if it releases more than the final charge's relaxation energy. Light's energies are vertical ones, between the level and that band's edge. They're given where they lie in the gap and both charges keep the carrier on the defect, and don't show that it glows. A width is at half height, for a Gaussian. It takes one vibration along the line for all those in the cell, and so is narrower than they would give wherever soft and stiff ones both take part. A cross-section is for direct capture by many phonons alone, into one final structure, and is the coefficient over √(3kT/m), with the density-of-states mass. It leaves out capture through excited or hydrogen-like states, other vibrations, Auger capture and light, so a real one can be far larger. The carrier is taken to be in its band, though many oxides trap holes by themselves. A host's atom between the sites, with an empty site beside it, has sometimes just swung aside by about 1 Å, with its bonds whole. A small v is a vacancy.", "notes_with_values_in_HSE06_unless_they_name_another_method": ["Some of these results are doubtful; see the notes after them."], "band_gap_eV": {"HSE06": 5.77, "DD-r²SCAN": 6.95, "HISS": 6.62, "r²SCAN": 4.99}, "level_above_valence_band_eV": {"HSE06": 0.82, "DD-r²SCAN": 1.36, "HISS": 1.22, "r²SCAN": 0.34}, "distance_between_the_minima_u½Å": {"HSE06": 1.12, "DD-r²SCAN": 1.14, "HISS": 1.16, "r²SCAN": 1.05}, "longest_move_of_an_atom_Å": {"HSE06": 0.1, "DD-r²SCAN": 0.11, "HISS": 0.12, "r²SCAN": 0.09}, "part_of_each_relaxation_energy_from_ions_beyond_the_cell_eV": 0.21, "states": [{"charge": 1, "net_spin_μB": 1, "structure_in_HSE06": "One Si lies 0.66 Å from a 3-fold site of N, with 1 C at 1.88 Å, 3 Si at 2.21 to 2.32 Å and 2 N at 2.80 to 2.81 Å. One C lies 0.37 Å from a 3-fold site of N, with 4 Si at 1.86 to 1.88 Å. Those two atoms are 1.88 Å apart.", "relaxation_energy_eV": {"HSE06": 0.72, "DD-r²SCAN": 0.78, "HISS": 0.83, "r²SCAN": 0.61}, "phonon_energy_meV": {"HSE06": 58, "DD-r²SCAN": 60, "HISS": 61, "r²SCAN": 56}, "Huang_Rhys_factor": {"HSE06": 10.0, "DD-r²SCAN": 11.0, "HISS": 12.0, "r²SCAN": 8.8}}, {"charge": 0, "net_spin_μB": 0, "structure_in_HSE06": "One Si lies 0.60 Å from a 3-fold site of N, with 1 C at 1.92 Å and 3 Si at 2.18 Å. One C lies 0.38 Å from a 3-fold site of N, with 4 Si at 1.86 to 1.92 Å. Those two atoms are 1.92 Å apart.", "relaxation_energy_eV": {"HSE06": 0.85, "DD-r²SCAN": 0.93, "HISS": 0.99, "r²SCAN": 0.75}, "phonon_energy_meV": {"HSE06": 68, "DD-r²SCAN": 71, "HISS": 73, "r²SCAN": 66}, "Huang_Rhys_factor": {"HSE06": 11.0, "DD-r²SCAN": 12.0, "HISS": 12.0, "r²SCAN": 9.9}}], "electron_capture": {"reaction": "C_N–Si_N(+1) + e⁻ → C_N–Si_N(0)", "centre": "attractive", "energy_released_eV": {"HSE06": 4.95, "DD-r²SCAN": 5.59, "HISS": 5.41, "r²SCAN": 4.64}, "barrier_on_the_curves_eV": {"HSE06": "over 2.5", "DD-r²SCAN": "over 2.5", "HISS": "over 2.5", "r²SCAN": "over 2.5"}, "Marcus's_barrier_eV": {"HSE06": "over 2.5", "DD-r²SCAN": "over 2.5", "HISS": "over 2.5", "r²SCAN": "over 2.5"}, "emitted_light_eV": {"HSE06": 4.1, "DD-r²SCAN": 4.66, "HISS": 4.42, "r²SCAN": 3.89}, "its_width_at_0_K_eV": {"HSE06": 0.63, "DD-r²SCAN": 0.66, "HISS": 0.68, "r²SCAN": 0.6}, "absorbed_light_that_frees_the_carrier_eV": {"HSE06": 5.67, "DD-r²SCAN": 6.38, "HISS": 6.24}, "doubts_on_the_cross_section": "In HSE06 the capture releases over three times its relaxation energy, where one vibration gives far too little, and other routes usually take over. An attractive centre often captures much faster through its hydrogen-like states.", "direct_multiphonon_cross_section_at_300_K_cm²": {"HSE06": "under 1e-24", "DD-r²SCAN": "under 1e-24", "HISS": "under 1e-24", "r²SCAN": "under 1e-24"}, "in_HSE06": {"coupling_eV_per_u½Å": 0.0097, "coupling_taken_at": "C_N–Si_N(0)", "Sommerfeld_factor_at_300_K": 14.0}}, "hole_capture": {"reaction": "C_N–Si_N(0) + h⁺ → C_N–Si_N(+1)", "centre": "neutral", "energy_released_eV": {"HSE06": 0.82, "DD-r²SCAN": 1.36, "HISS": 1.22, "r²SCAN": 0.34}, "barrier_rests_on_an_extended_curve_in": "HSE06, DD-r²SCAN and HISS", "barrier_on_the_curves_eV": {"HSE06": 0.0, "HISS": 0.06, "r²SCAN": 0.04}, "Marcus's_barrier_eV": {"HSE06": 0.0, "DD-r²SCAN": 0.07, "HISS": 0.03, "r²SCAN": 0.04}, "emitted_light_eV": {"HSE06": 0.1, "DD-r²SCAN": 0.57, "HISS": 0.38}, "absorbed_light_that_frees_the_carrier_eV": {"HSE06": 1.67, "DD-r²SCAN": 2.29, "HISS": 2.2, "r²SCAN": 1.1}, "doubts_on_the_cross_section": "The coupling along the line is very weak, as it is where symmetry forbids it, so other vibrations, or a band just past the edge, may carry the capture.", "direct_multiphonon_cross_section_at_300_K_cm²": {"HSE06": 2.3e-17, "DD-r²SCAN": 3.2e-18, "HISS": 9.9e-18, "r²SCAN": 9.3e-18}, "its_range_among_the_hybrids_in_decades": 0.9, "in_HSE06": {"coupling_eV_per_u½Å": 0.0028, "coupling_taken_at": "C_N–Si_N(+1)", "Sommerfeld_factor_at_300_K": 1.0, "coefficient_at_300_K_cm³_per_s": 2.7e-10, "cross_section_cm²": {"150 K": 3.3e-17, "450 K": 1.8e-17}, "its_activation_energy_near_300_K_eV": -0.01}}, "agreement_between_methods": {"the_level_lies": {"in the gap's lower half": "HSE06, DD-r²SCAN, HISS and r²SCAN"}, "the_lower_barrier_on_the_curves_is": {"the hole's": "HSE06, DD-r²SCAN, HISS and r²SCAN"}, "the_electron's_capture_is": {"inverted": "HSE06, DD-r²SCAN, HISS and r²SCAN"}, "the_hole's_capture_is": {"inverted": "HSE06, DD-r²SCAN and HISS", "not inverted": "r²SCAN"}, "range_of_λ_among_the_hybrids_as_percent_of_its_mean": 14}, "atoms_in_HSE06": {"orbital_that_takes_the_carrier": "By Löwdin's projections at x = 0.5 and one k-point, which can make like atoms differ, it has 33% on Si1 (mostly p), 12% on Si7 (mostly p), 10% on N3 (mostly p), 9% on N1 (mostly p) and 7% on N2 (mostly p), and 3% on the half of the atoms that is furthest from the defect.", "bonds_and_near_distances_that_change_most_Å_from_+1_to_0": ["Si7–Si1 2.325 → 2.177", "Si1–C1 1.878 → 1.922", "Si7–N4 1.685 → 1.722", "Si8–N1 1.734 → 1.699", "Si7–N3 1.688 → 1.719", "N3–Si9 1.740 → 1.710"], "columns": "atom | place at x = 0, in Å from the defect's middle | move to x = 1, in Å | moments at x = 0 and 1, in μB", "nearest_atoms": ["Si1 | 0.00 -0.01 -0.94 | 0.03 0.02 -0.06 | 0.28 0.00", "C1 | 0.00 0.01 0.94 | 0.02 -0.01 -0.01 | 0.01 0.00", "Si2 | 1.68 0.74 1.28 | 0.02 -0.01 -0.02 | 0.02 0.00", "Si3 | -1.47 1.11 1.28 | 0.02 -0.01 -0.02 | 0.00 0.00", "Si4 | -0.18 -1.82 1.27 | 0.00 0.01 -0.01 | 0.01 0.00", "Si5 | -0.15 -2.12 -1.58 | -0.03 0.04 0.01 | 0.04 0.00", "Si6 | -1.68 1.28 -1.57 | -0.01 -0.05 0.00 | 0.04 0.00", "Si7 | 2.02 0.91 -1.60 | -0.09 -0.04 0.03 | 0.17 0.00", "N1 | 2.66 0.36 -0.12 | 0.07 0.05 0.02 | 0.09 0.00", "N2 | -2.90 0.07 -1.60 | -0.07 0.01 -0.01 | 0.06 0.00", "N3 | 1.53 2.52 -1.60 | 0.06 0.03 0.00 | 0.08 0.00", "N4 | 2.56 0.29 -3.07 | 0.02 0.02 0.01 | 0.04 0.00", "Si8 | 4.15 -0.52 -0.13 | 0.01 0.02 0.01 | 0.01 0.00", "Si9 | 1.41 3.43 -3.09 | 0.02 0.00 0.01 | 0.01 0.00"]}, "curves_in_HSE06": {"columns": "x | Q in u½Å | the cell's energy in eV above its own minimum, of C_N–Si_N(+1) | of C_N–Si_N(0). Brackets mark a point that the curve leaves out, as one charge's electrons are changing their state there or before it, and a dash one that wasn't obtained.", "points": ["-2.36 | -2.65 | 2.587 | 6.112", "-1.71 | -1.92 | 1.391 | 4.198", "-1.10 | -1.24 | 0.593 | 2.653", "-0.53 | -0.59 | 0.137 | 1.453", "0.00 | 0.00 | 0.000 | 0.647", "0.25 | 0.28 | 0.032 | 0.370", "0.50 | 0.56 | 0.127 | 0.167", "0.75 | 0.84 | 0.287 | 0.043", "1.00 | 1.12 | 0.512 | 0.000", "1.46 | 1.64 | (0.891) | 0.147", "1.92 | 2.15 | – | 0.610", "2.37 | 2.67 | – | 1.410", "2.84 | 3.20 | – | 2.612"]}, "host_crystal": {"primitive_cell_Å": ["0.0000 0.0000 -2.9061", "3.8027 -6.5865 0.0000", "-7.6055 0.0000 0.0000"], "supercell_matrix": [[0, 2, 1], [0, 1, -1], [-4, -1, 0]], "nearest_image_Å": 13.2, "means_over_directions_in_r²SCAN": {"optical_permittivity": 4.02, "static_permittivity": 7.75, "mean_longitudinal_optical_phonon_meV": 130}, "masses_of_one_band_and_valley_in_HSE06": {"electron": {"density_of_states": 0.71, "harmonic_mean": 0.47}, "hole": {"density_of_states": 1.0, "harmonic_mean": 0.96}}}, "notes_on_the_results": {"notes_with_values_in_HSE06_unless_they_name_another_method": ["C_N–Si_N(+1) is never the lowest charge (a negative U), by at least 0.04 eV: +2 and 0 are equal at 0.86 eV from the valence band's edge, though their lowest states and its own aren't all on one kind of site."]}, "run_times": ["HSE06 relaxation and search for lower electronic states in our DFT code, 3 runs (168 atoms): 16 to 23 s each on one H100.", "HSE06 in our DFT code: both charges' relaxations, the points of both curves, and the searches for lower electronic states (168 atoms): 133 s on one H100.", "HSE06 relaxation of the perfect supercell, and band edges in the primitive cell, in our DFT code (168 atoms): 27 s on one H200.", "HSE06 electron–phonon couplings with the band edges in our DFT code (168 atoms): 106 s on one H100.", "DD-r²SCAN in our DFT code: both charges' relaxations, the points of both curves, and the searches for lower electronic states (168 atoms): 200 s on one H100.", "DD-r²SCAN relaxation of the perfect supercell, and band edges in the primitive cell, in our DFT code (168 atoms): 17 s on one H200.", "HISS in our DFT code: both charges' relaxations, the points of both curves, and the searches for lower electronic states (168 atoms): 216 s on one H100.", "HISS relaxation of the perfect supercell, and band edges in the primitive cell, in our DFT code (168 atoms): 37 s on one H200.", "r²SCAN in our DFT code: both charges' relaxations, the points of both curves, and the searches for lower electronic states (168 atoms): 563 s on 32 vCPUs (AMD EPYC 9755).", "r²SCAN relaxation of the perfect supercell, and band edges in the primitive cell, in our DFT code (168 atoms): 12 s on 32 vCPUs (AMD EPYC)."]}